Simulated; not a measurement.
{"formula": "CuNiCoS4", "space_group": "Imma", "property": "band gap", "method": {"name": "HSE06, without phonons or spin–orbit coupling", "program": "dft", "known_error": "In our tests HSE06 closed several narrow gaps, of up to 0.3 eV, and an optical one of 0.75 eV. A zero can also be false where the real crystal has a lower symmetry."}, "notes": ["The calculation keeps the crystal's symmetry, so it could miss a gap that needs orbitals or charges to order, or atoms to pair."], "values": {"band_gap_eV": 0.0}, "structure": {"cell": {"a": 6.672, "b": 6.748, "c": 9.457}, "sites": [["Cu", "4e", 0, 0.25, 0.6277], ["Ni", "4a", 0, 0, 0], ["Co", "4c", 0.25, 0.25, 0.25], ["S", "8h", 0, 0.0269, 0.2396], ["S", "8i", 0.2273, 0.25, 0.0131]], "relaxed_in": "r²SCAN", "starting_structure": "a calculated one from the Materials Project"}, "ground_state": {"method": "r²SCAN", "program": "dft", "energy_above_hull_meV_per_atom": 0, "band_gap_eV": 0.0, "magnetic_order": "none"}, "run_times": {"this_property": ["HSE06 single point with band energies (14 atoms, 4×4×4 k-mesh, bands at 2 k-points): 27 s on 16 vCPUs (AMD EPYC).", "HSE06 single point (14 atoms, 4×4×4 k-mesh): 16 s on 16 vCPUs (AMD EPYC).", "Together these used 11 vCPU-minutes."]}}